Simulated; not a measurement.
{"pair": "Li–I", "atomic_numbers": [3, 53], "series": ["Short-range repulsion between Li and another atom", "Short-range repulsion between I and another atom"], "about": "The energy of two neutral atoms as they're pushed together, over that of the separate atoms in the same method. It sets how an ion scatters and slows in plasma etching, sputtering and implantation. Each value is that of the lowest electronic state found with the nuclei at rest. A real collision can be too fast to stay in that state, and can eject electrons, and in a solid the neighbours change the last few eV.", "method": "All-electron calculations in PySCF, spin-unrestricted, with scalar relativity (spin-free X2C), Gaussian nuclei, density fitting and no spin–orbit coupling. The basis is Dyall's uncontracted all-electron triple-zeta one, to which we added even-tempered diffuse functions, and d and f functions in its gaps. It has no counterpoise correction. Of the functionals, r²SCAN is the main one, and only ωB97M-V has a term for dispersion.", "search": "At each distance r²SCAN searched the spins and the numbers of filled σ, π, δ and φ orbitals, in the like double-zeta basis, with real orbitals and the symmetry C2v. It moved one electron at a time, tried the neighbouring distances' configurations and orbitals, and tried opposite spins on the two atoms. The other methods ranked up to twelve of its configurations within 2 eV of its lowest, in that basis. Its own lowest few and each of theirs were then run in the triple-zeta basis, where each method gives its lowest. They all start from r²SCAN's orbitals, so they can miss a state that it puts higher or lacks, as where Hartree–Fock would part the two spins further, or slide into another of the same symmetry. No solution's stability was tested, so one may be a saddle point, and too high. For each free atom, up to eight within 2 eV were run in every method. A d-block atom was also run from every high-spin filling of its s and d orbitals, and of their hybrids. Under about 100 eV, Hartree–Fock then made a like search of its own for the pair, and gives the lower of its two results. MP2 and CCSD(T) weren't run on that search's states.", "correlated_methods": "CCSD(T) is unrestricted MP2 in the triple-zeta basis, plus the difference between CCSD(T) and MP2 in the double-zeta one, without its highest empty orbitals. For the pair it's the lowest over the configurations that are lowest in r²SCAN, ωB97M-V or MP2. A run with an amplitude over 0.6 has broken down, and isn't counted, for the pair or for an atom. CCSD(T) also needs the same Hartree–Fock determinant in both bases. So under 100 eV it isn't given where a jump in the difference between their MP2 correlation energies suggests otherwise, as at about 0.2% of points. MP2 and CCSD(T) correlate the outer 28 of the 56 electrons, and are given only at distances where a gap still lies between those and the rest. In MP2 tests of four heavy pairs that freeze shallow shells, that raised the repulsion by up to 4% at 20 to 110 eV, and by up to 16% at a few eV.", "formulas": "ZBL, Kr–C and Molière aren't calculations of this pair. They're the general screened Coulomb formulas that simulators of sputtering and implantation use, with the last two on Firsov's screening length, as in SDTrimSP's manual (Mutzke et al., report IPP 2019-02).", "numerical_checks": "A sample of 89 pairs was searched again, about twice as widely. Atoms with open d shells are the hardest to search, and there is one such atom in 39 of those pairs, and two in 14. Of the sample's 1845 distances, the second search was over 0.05 eV lower at 5 (at worst by 0.08 eV, for Mg–La at 2.2 Å, or 4% of its energy of 2.11 eV), and the first at 4 (at worst by 0.12 eV, for Br–Zr at 2 Å, or 7.1% of its energy of -1.67 eV). At 24 test geometries of 12 pairs, a much finer grid, exact integrals on the same density, and dropping fewer nearly dependent functions each moved r²SCAN's repulsion by at most 0.004 eV, and at most 0.7%.", "lab_check": "This sort of pair hasn't been checked against measurements, which we have only for pairs of noble gases. Pairs of noble gases missed our check against 26 curves of 14 pairs, which were fitted to the scattering of fast beams between 1954 and 1974, and mostly come from one review (Leonas, Sov. Phys. Usp. 15, 266 (1973)). At the middles of those curves, from 0.4 to 78 eV, r²SCAN's closest approach is off by a mean 5.4% (the mark was 5%, the signed mean is +3.7% and the worst 13%), CCSD(T)'s by 5.4% and the ZBL formula's by 9.7%. In its changes between pairs, of a mean 0.61 Å, r²SCAN is off by 21% (the mark was a third), with the right sign in 219 of the 222 over 0.1 Å.", "doubts": ["Some of these results are doubtful; see the notes after them."], "free_atoms_in_r²SCAN": {"Li": {"spin": 1, "highest_filled_level_eV": -3.26}, "I": {"spin": 1, "highest_filled_level_eV": -7.0}}, "energies_eV": [{"distance_Å": 0.1, "r²SCAN": 10569.2, "LDA": 10564.6, "PBE0": 10567.4, "ωB97M-V": 10568.8, "Hartree–Fock": 10571.0, "MP2": 10567.8, "CCSD(T)": 10568.1, "ZBL": 10956.6, "Kr–C": 10706.4, "Molière": 10234.8}, {"distance_Å": 0.125, "r²SCAN": 7309.9, "LDA": 7305.5, "PBE0": 7308.7, "ωB97M-V": 7309.9, "Hartree–Fock": 7313.9, "MP2": 7309.7, "CCSD(T)": 7310.0, "ZBL": 7582.8, "Kr–C": 7364.3, "Molière": 7052.5}, {"distance_Å": 0.15, "r²SCAN": 5347.5, "LDA": 5342.8, "PBE0": 5346.5, "ωB97M-V": 5347.6, "Hartree–Fock": 5351.7, "MP2": 5347.5, "CCSD(T)": 5347.8, "ZBL": 5509.5, "Kr–C": 5331.5, "Molière": 5114.8}, {"distance_Å": 0.2, "r²SCAN": 3177.8, "LDA": 3172.6, "PBE0": 3177.2, "ωB97M-V": 3178.0, "Hartree–Fock": 3184.8, "MP2": 3179.4, "CCSD(T)": 3179.7, "ZBL": 3195.4, "Kr–C": 3089.5, "Molière": 2985.9}, {"distance_Å": 0.25, "r²SCAN": 2021.4, "LDA": 2017.0, "PBE0": 2020.9, "ωB97M-V": 2021.4, "Hartree–Fock": 2027.1, "MP2": 2022.3, "CCSD(T)": 2022.6, "ZBL": 2011.1, "Kr–C": 1952.6, "Molière": 1917.1}, {"distance_Å": 0.3, "r²SCAN": 1341.7, "LDA": 1337.9, "PBE0": 1341.3, "ωB97M-V": 1341.5, "Hartree–Fock": 1346.5, "MP2": 1341.9, "CCSD(T)": 1342.2, "ZBL": 1336.9, "Kr–C": 1305.2, "Molière": 1313.1}, {"distance_Å": 0.35, "r²SCAN": 929.6, "LDA": 926.1, "PBE0": 929.3, "ωB97M-V": 929.5, "Hartree–Fock": 934.2, "MP2": 929.6, "CCSD(T)": 929.9, "ZBL": 925.2, "Kr–C": 907.6, "Molière": 941.6}, {"distance_Å": 0.4, "r²SCAN": 671.7, "LDA": 668.2, "PBE0": 671.5, "ωB97M-V": 671.7, "Hartree–Fock": 676.4, "MP2": 671.9, "CCSD(T)": 672.1, "ZBL": 660.7, "Kr–C": 650.1, "Molière": 698.0}, {"distance_Å": 0.45, "r²SCAN": 502.4, "LDA": 499.0, "PBE0": 502.2, "ωB97M-V": 502.5, "Hartree–Fock": 507.4, "MP2": 502.9, "CCSD(T)": 503.1, "ZBL": 483.9, "Kr–C": 476.8, "Molière": 530.3}, {"distance_Å": 0.5, "r²SCAN": 383.6, "LDA": 380.2, "PBE0": 383.6, "ωB97M-V": 384.0, "Hartree–Fock": 388.9, "MP2": 384.3, "CCSD(T)": 384.6, "ZBL": 362.0, "Kr–C": 356.5, "Molière": 410.4}, {"distance_Å": 0.6, "r²SCAN": 229.9, "LDA": 227.0, "PBE0": 229.8, "ωB97M-V": 230.1, "Hartree–Fock": 234.2, "MP2": 230.1, "CCSD(T)": 230.4, "ZBL": 212.9, "Kr–C": 208.8, "Molière": 255.7}, {"distance_Å": 0.7, "r²SCAN": 140.6, "LDA": 138.3, "PBE0": 140.5, "ωB97M-V": 140.6, "Hartree–Fock": 143.7, "MP2": 140.4, "CCSD(T)": 140.7, "ZBL": 131.8, "Kr–C": 128.5, "Molière": 165.1}, {"distance_Å": 0.8, "r²SCAN": 88.39, "LDA": 86.52, "PBE0": 88.31, "ωB97M-V": 88.38, "Hartree–Fock": 90.75, "MP2": 88.1, "CCSD(T)": 88.28, "ZBL": 84.82, "Kr–C": 82.17, "Molière": 109.2}, {"distance_Å": 0.9, "r²SCAN": 57.58, "LDA": 56.01, "PBE0": 57.53, "ωB97M-V": 57.56, "Hartree–Fock": 59.56, "MP2": 57.3, "CCSD(T)": 57.42, "ZBL": 56.2, "Kr–C": 54.12, "Molière": 73.46}, {"distance_Å": 1.0, "r²SCAN": 38.82, "LDA": 37.47, "PBE0": 38.79, "ωB97M-V": 38.81, "Hartree–Fock": 40.6, "MP2": 38.6, "CCSD(T)": 38.68, "ZBL": 38.13, "Kr–C": 36.49, "Molière": 50.08}, {"distance_Å": 1.1, "r²SCAN": 26.75, "LDA": 25.54, "PBE0": 26.72, "ωB97M-V": 26.72, "Hartree–Fock": 28.4, "MP2": 26.59, "CCSD(T)": 26.66, "ZBL": 26.38, "Kr–C": 25.06, "Molière": 34.49}, {"distance_Å": 1.2, "r²SCAN": 18.38, "LDA": 17.29, "PBE0": 18.34, "ωB97M-V": 18.34, "Hartree–Fock": 19.95, "MP2": 18.25, "CCSD(T)": 18.33, "ZBL": 18.56, "Kr–C": 17.46, "Molière": 23.96}, {"distance_Å": 1.3, "r²SCAN": 12.24, "LDA": 11.23, "PBE0": 12.19, "ωB97M-V": 12.18, "Hartree–Fock": 13.73, "MP2": 12.1, "CCSD(T)": 12.21, "ZBL": 13.25, "Kr–C": 12.31, "Molière": 16.76}, {"distance_Å": 1.4, "r²SCAN": 7.638, "LDA": 6.701, "PBE0": 7.582, "ωB97M-V": 7.557, "Hartree–Fock": 9.041, "MP2": 7.473, "CCSD(T)": 7.608, "ZBL": 9.585, "Kr–C": 8.759, "Molière": 11.79}, {"distance_Å": 1.5, "r²SCAN": 4.196, "LDA": 3.346, "PBE0": 4.149, "ωB97M-V": 4.113, "Hartree–Fock": 5.522, "MP2": 4.023, "CCSD(T)": 4.17, "ZBL": 7.02, "Kr–C": 6.281, "Molière": 8.341}, {"distance_Å": 1.6, "r²SCAN": 1.657, "LDA": 0.897, "PBE0": 1.627, "ωB97M-V": 1.583, "Hartree–Fock": 2.913, "MP2": 1.491, "CCSD(T)": 1.642, "ZBL": 5.201, "Kr–C": 4.532, "Molière": 5.926}, {"distance_Å": 1.8, "r²SCAN": -1.495, "LDA": -2.094, "PBE0": -1.484, "ωB97M-V": -1.54, "Hartree–Fock": -0.349, "MP2": -1.624, "CCSD(T)": -1.478, "ZBL": 2.944, "Kr–C": 2.396, "Molière": 3.025}, {"distance_Å": 2.0, "r²SCAN": -3.02, "LDA": -3.502, "PBE0": -2.975, "ωB97M-V": -3.037, "Hartree–Fock": -1.95, "MP2": -3.112, "CCSD(T)": -2.975, "ZBL": 1.728, "Kr–C": 1.286, "Molière": 1.564}], "closest_approach": {"about": "The turning point of a head-on collision with that energy in the centre-of-mass frame, by interpolating each method's energies.", "values": [{"energy_eV": 1, "distance_Å": {"r²SCAN": 1.632, "LDA": 1.595, "PBE0": 1.631, "ωB97M-V": 1.629, "Hartree–Fock": 1.7, "MP2": 1.624, "CCSD(T)": 1.632, "ZBL": 2.219, "Kr–C": 2.082, "Molière": 2.137}, "formulas'_errors_in_%_of_r²SCAN's_distance": {"ZBL": 36.0, "Kr–C": 27.6, "Molière": 31.0}, "of_the_methods_but_Hartree–Fock": {"spread_in_%_of_r²SCAN's_distance": 2.3, "against_ZBL": "all stop the atoms closer together"}}, {"energy_eV": 3, "distance_Å": {"r²SCAN": 1.543, "LDA": 1.512, "PBE0": 1.542, "ωB97M-V": 1.54, "Hartree–Fock": 1.596, "MP2": 1.537, "CCSD(T)": 1.542, "ZBL": 1.793, "Kr–C": 1.729, "Molière": 1.803}, "formulas'_errors_in_%_of_r²SCAN's_distance": {"ZBL": 16.2, "Kr–C": 12.0, "Molière": 16.8}, "of_the_methods_but_Hartree–Fock": {"spread_in_%_of_r²SCAN's_distance": 2.0, "against_ZBL": "all stop the atoms closer together"}}, {"energy_eV": 10, "distance_Å": {"r²SCAN": 1.345, "LDA": 1.324, "PBE0": 1.344, "ωB97M-V": 1.344, "Hartree–Fock": 1.377, "MP2": 1.342, "CCSD(T)": 1.344, "ZBL": 1.387, "Kr–C": 1.361, "Molière": 1.447}, "formulas'_errors_in_%_of_r²SCAN's_distance": {"ZBL": 3.1, "Kr–C": 1.2, "Molière": 7.6}, "of_the_methods_but_Hartree–Fock": {"spread_in_%_of_r²SCAN's_distance": 1.5, "against_ZBL": "all stop the atoms closer together"}}, {"energy_eV": 30, "distance_Å": {"r²SCAN": 1.069, "LDA": 1.058, "PBE0": 1.069, "ωB97M-V": 1.069, "Hartree–Fock": 1.085, "MP2": 1.067, "CCSD(T)": 1.068, "ZBL": 1.065, "Kr–C": 1.052, "Molière": 1.138}, "formulas'_errors_in_%_of_r²SCAN's_distance": {"ZBL": -0.4, "Kr–C": -1.6, "Molière": 6.5}, "of_the_methods_but_Hartree–Fock": {"spread_in_%_of_r²SCAN's_distance": 1.0, "against_ZBL": "they disagree on the sign"}}, {"energy_eV": 100, "distance_Å": {"r²SCAN": 0.773, "LDA": 0.768, "PBE0": 0.772, "ωB97M-V": 0.773, "Hartree–Fock": 0.778, "MP2": 0.772, "CCSD(T)": 0.772, "ZBL": 0.762, "Kr–C": 0.755, "Molière": 0.822}, "formulas'_errors_in_%_of_r²SCAN's_distance": {"ZBL": -1.4, "Kr–C": -2.3, "Molière": 6.4}, "of_the_methods_but_Hartree–Fock": {"spread_in_%_of_r²SCAN's_distance": 0.6, "against_ZBL": "all stop the atoms farther apart"}}, {"energy_eV": 300, "distance_Å": {"r²SCAN": 0.547, "LDA": 0.545, "PBE0": 0.547, "ωB97M-V": 0.547, "Hartree–Fock": 0.55, "MP2": 0.547, "CCSD(T)": 0.548, "ZBL": 0.534, "Kr–C": 0.531, "Molière": 0.565}, "formulas'_errors_in_%_of_r²SCAN's_distance": {"ZBL": -2.4, "Kr–C": -2.9, "Molière": 3.3}, "of_the_methods_but_Hartree–Fock": {"spread_in_%_of_r²SCAN's_distance": 0.5, "against_ZBL": "all stop the atoms farther apart"}}, {"energy_eV": 1000, "distance_Å": {"r²SCAN": 0.3396, "LDA": 0.339, "PBE0": 0.3395, "ωB97M-V": 0.3395, "Hartree–Fock": 0.3402, "MP2": 0.3396, "CCSD(T)": 0.3396, "ZBL": 0.339, "Kr–C": 0.3362, "Molière": 0.3405}, "formulas'_errors_in_%_of_r²SCAN's_distance": {"ZBL": -0.2, "Kr–C": -1.0, "Molière": 0.3}, "of_the_methods_but_Hartree–Fock": {"spread_in_%_of_r²SCAN's_distance": 0.2, "against_ZBL": "all stop the atoms farther apart"}}, {"energy_eV": 3000, "distance_Å": {"r²SCAN": 0.2061, "LDA": 0.2059, "PBE0": 0.206, "ωB97M-V": 0.2061, "Hartree–Fock": 0.2063, "MP2": 0.2061, "CCSD(T)": 0.2061, "ZBL": 0.2064, "Kr–C": 0.203, "Molière": 0.1995}, "formulas'_errors_in_%_of_r²SCAN's_distance": {"ZBL": 0.2, "Kr–C": -1.5, "Molière": -3.2}, "of_the_methods_but_Hartree–Fock": {"spread_in_%_of_r²SCAN's_distance": 0.1, "against_ZBL": "all stop the atoms closer together"}}]}, "momentum_transfer_cross_section": {"about": "The classical scattering integral of 1 − cos θ over the impact area, at that energy in the centre-of-mass frame, by our own quadrature. A calculated curve counts only where it's positive, so the pair's attraction is left out. The nuclear stopping is the energy that the moving atom loses to one at rest, integrated over the impact area, and so is that area times half its loss in a head-on collision. It's for the elements' mean masses, and leaves out electronic stopping.", "values": [{"energy_eV": 100, "area_Å²": {"r²SCAN": 2.35, "LDA": 2.31, "PBE0": 2.35, "ωB97M-V": 2.35, "Hartree–Fock": 2.39, "MP2": 2.34, "CCSD(T)": 2.34, "ZBL": 2.27, "Kr–C": 2.23, "Molière": 2.64}, "formulas'_errors_in_%_of_r²SCAN's_area": {"ZBL": -3.3, "Kr–C": -5.1, "Molière": 12.6}, "nuclear_stopping": {"Li on I": {"energy_in_the_laboratory_eV": 105, "eV_Å²": {"r²SCAN": 24.3, "ZBL": 23.5}}, "I on Li": {"energy_in_the_laboratory_eV": 1929, "eV_Å²": {"r²SCAN": 445.0, "ZBL": 430.0}}}}, {"energy_eV": 300, "area_Å²": {"r²SCAN": 1.23, "LDA": 1.22, "PBE0": 1.23, "ωB97M-V": 1.23, "Hartree–Fock": 1.24, "MP2": 1.23, "CCSD(T)": 1.23, "ZBL": 1.17, "Kr–C": 1.15, "Molière": 1.34}, "formulas'_errors_in_%_of_r²SCAN's_area": {"ZBL": -4.9, "Kr–C": -6.2, "Molière": 9.3}, "nuclear_stopping": {"Li on I": {"energy_in_the_laboratory_eV": 316, "eV_Å²": {"r²SCAN": 38.1, "ZBL": 36.3}}, "I on Li": {"energy_in_the_laboratory_eV": 5786, "eV_Å²": {"r²SCAN": 697.0, "ZBL": 663.0}}}}, {"energy_eV": 1000, "area_Å²": {"r²SCAN": 0.512, "LDA": 0.509, "PBE0": 0.512, "ωB97M-V": 0.512, "Hartree–Fock": 0.515, "MP2": 0.512, "CCSD(T)": 0.512, "ZBL": 0.499, "Kr–C": 0.493, "Molière": 0.531}, "formulas'_errors_in_%_of_r²SCAN's_area": {"ZBL": -2.4, "Kr–C": -3.6, "Molière": 3.8}, "nuclear_stopping": {"Li on I": {"energy_in_the_laboratory_eV": 1055, "eV_Å²": {"r²SCAN": 53.1, "ZBL": 51.8}}, "I on Li": {"energy_in_the_laboratory_eV": 19286, "eV_Å²": {"r²SCAN": 971.0, "ZBL": 947.0}}}}, {"energy_eV": 3000, "area_Å²": {"r²SCAN": 0.203, "LDA": 0.202, "PBE0": 0.203, "ωB97M-V": 0.203, "Hartree–Fock": 0.203, "MP2": 0.203, "CCSD(T)": 0.203, "ZBL": 0.201, "Kr–C": 0.197, "Molière": 0.196}, "formulas'_errors_in_%_of_r²SCAN's_area": {"ZBL": -0.6, "Kr–C": -3.0, "Molière": -3.2}, "nuclear_stopping": {"Li on I": {"energy_in_the_laboratory_eV": 3164, "eV_Å²": {"r²SCAN": 63.0, "ZBL": 62.7}}, "I on Li": {"energy_in_the_laboratory_eV": 57858, "eV_Å²": {"r²SCAN": 1150.0, "ZBL": 1150.0}}}}]}, "electronic_states": {"about": "In r²SCAN. The screening is the energy as a share of the bare nuclei's repulsion. The spin is the excess of electrons with one spin over those with the other, or 2S. Where S² is well over S(S + 1), the determinant mixes several spin states, and its spin needn't be the true ground state's. Other methods' spins are given where their lowest configuration's differs. A dipole is positive if the second atom's end is. The next configuration's energy is over the lowest's, and is given only where one that was run lies within 1 eV. It has to differ in its numbers of σ, π, δ or φ electrons, or of doubly filled orbitals.", "values": [{"distance_Å": 0.1, "screening": 0.462, "electrons": "24 σ, 24 π, 8 δ", "spin": 2, "S²": 2.0, "highest_filled_level_eV": -2.29, "dipole_D": 0.06, "spin_in_other_methods": {"LDA": 0, "PBE0": 0, "ωB97M-V": 0}, "next_configuration_eV": 0.07, "starts_tried": 12}, {"distance_Å": 0.125, "screening": 0.399, "electrons": "24 σ, 24 π, 8 δ", "spin": 2, "S²": 2.0, "highest_filled_level_eV": -2.07, "dipole_D": 2.03, "starts_tried": 13}, {"distance_Å": 0.15, "screening": 0.35, "electrons": "24 σ, 24 π, 8 δ", "spin": 0, "S²": 0.82, "highest_filled_level_eV": -2.12, "dipole_D": 2.38, "spin_in_other_methods": {"Hartree–Fock": 2, "MP2": 2, "CCSD(T)": 2}, "starts_tried": 13}, {"distance_Å": 0.2, "screening": 0.278, "electrons": "24 σ, 24 π, 8 δ", "spin": 0, "S²": 0.0, "highest_filled_level_eV": -4.38, "dipole_D": -0.59, "starts_tried": 5}, {"distance_Å": 0.25, "screening": 0.221, "electrons": "24 σ, 24 π, 8 δ", "spin": 0, "S²": 0.0, "highest_filled_level_eV": -5.42, "dipole_D": -0.43, "starts_tried": 5}, {"distance_Å": 0.3, "screening": 0.176, "electrons": "24 σ, 24 π, 8 δ", "spin": 0, "S²": 0.0, "highest_filled_level_eV": -4.84, "dipole_D": -0.54, "starts_tried": 5}, {"distance_Å": 0.35, "screening": 0.142, "electrons": "24 σ, 24 π, 8 δ", "spin": 0, "S²": 0.0, "highest_filled_level_eV": -3.98, "dipole_D": -0.95, "starts_tried": 5}, {"distance_Å": 0.4, "screening": 0.117, "electrons": "24 σ, 24 π, 8 δ", "spin": 0, "S²": 0.0, "highest_filled_level_eV": -2.88, "dipole_D": -1.79, "starts_tried": 7}, {"distance_Å": 0.45, "screening": 0.0987, "electrons": "24 σ, 24 π, 8 δ", "spin": 0, "S²": 0.0, "highest_filled_level_eV": -1.96, "dipole_D": -2.23, "starts_tried": 8}, {"distance_Å": 0.5, "screening": 0.0838, "electrons": "24 σ, 24 π, 8 δ", "spin": 0, "S²": 0.0, "highest_filled_level_eV": -3.3, "dipole_D": 0.3, "starts_tried": 5}, {"distance_Å": 0.6, "screening": 0.0603, "electrons": "24 σ, 24 π, 8 δ", "spin": 0, "S²": 0.0, "highest_filled_level_eV": -5.23, "dipole_D": 1.5, "starts_tried": 5}, {"distance_Å": 0.7, "screening": 0.043, "electrons": "24 σ, 24 π, 8 δ", "spin": 0, "S²": 0.0, "highest_filled_level_eV": -5.4, "dipole_D": 1.58, "starts_tried": 5}, {"distance_Å": 0.8, "screening": 0.0309, "electrons": "24 σ, 24 π, 8 δ", "spin": 0, "S²": 0.0, "highest_filled_level_eV": -5.25, "dipole_D": 1.33, "starts_tried": 5}, {"distance_Å": 0.9, "screening": 0.0226, "electrons": "24 σ, 24 π, 8 δ", "spin": 0, "S²": 0.0, "highest_filled_level_eV": -5.08, "dipole_D": 0.75, "starts_tried": 5}, {"distance_Å": 1.0, "screening": 0.017, "electrons": "24 σ, 24 π, 8 δ", "spin": 0, "S²": 0.0, "highest_filled_level_eV": -4.96, "dipole_D": -0.21, "starts_tried": 5}, {"distance_Å": 1.1, "screening": 0.0128, "electrons": "24 σ, 24 π, 8 δ", "spin": 0, "S²": 0.0, "highest_filled_level_eV": -4.89, "dipole_D": -1.47, "starts_tried": 6}, {"distance_Å": 1.2, "screening": 0.00963, "electrons": "24 σ, 24 π, 8 δ", "spin": 0, "S²": 0.0, "highest_filled_level_eV": -4.94, "dipole_D": -2.68, "starts_tried": 5}, {"distance_Å": 1.3, "screening": 0.00695, "electrons": "24 σ, 24 π, 8 δ", "spin": 0, "S²": 0.0, "highest_filled_level_eV": -5.14, "dipole_D": -3.5, "starts_tried": 5}, {"distance_Å": 1.4, "screening": 0.00467, "electrons": "24 σ, 24 π, 8 δ", "spin": 0, "S²": 0.0, "highest_filled_level_eV": -5.45, "dipole_D": -3.98, "starts_tried": 5}, {"distance_Å": 1.5, "screening": 0.00275, "electrons": "24 σ, 24 π, 8 δ", "spin": 0, "S²": 0.0, "highest_filled_level_eV": -5.77, "dipole_D": -4.3, "starts_tried": 5}, {"distance_Å": 1.6, "screening": 0.00116, "electrons": "24 σ, 24 π, 8 δ", "spin": 0, "S²": 0.0, "highest_filled_level_eV": -6.04, "dipole_D": -4.58, "starts_tried": 5}, {"distance_Å": 1.8, "screening": -0.00118, "electrons": "24 σ, 24 π, 8 δ", "spin": 0, "S²": 0.0, "highest_filled_level_eV": -6.33, "dipole_D": -5.16, "starts_tried": 5}, {"distance_Å": 2.0, "screening": -0.00264, "electrons": "24 σ, 24 π, 8 δ", "spin": 0, "S²": 0.0, "highest_filled_level_eV": -6.02, "dipole_D": -5.82, "starts_tried": 5}]}, "convergence_with_the_basis": [{"distance_Å": 0.2, "r²SCAN_eV": {"double_zeta": 3183.8, "triple_zeta": 3177.8, "quadruple_zeta": 3176.2}, "triple_over_quadruple_in_%": 0.1}, {"distance_Å": 0.5, "r²SCAN_eV": {"double_zeta": 385.8, "triple_zeta": 383.6, "quadruple_zeta": 383.2}, "triple_over_quadruple_in_%": 0.1}, {"distance_Å": 1.1, "r²SCAN_eV": {"double_zeta": 26.96, "triple_zeta": 26.75, "quadruple_zeta": 26.71}, "triple_over_quadruple_in_%": 0.1}, {"distance_Å": 1.5, "r²SCAN_eV": {"double_zeta": 4.269, "triple_zeta": 4.196, "quadruple_zeta": 4.188}, "triple_over_quadruple_in_%": 0.2}], "against_VASP": {"about": "How close VASP's PAW files can come. These are other runs than those above: r²SCAN without spin and with Fermi smearing of 0.3 eV, for the pair and its atoms, so that both codes treat spin and occupations alike. The values are free energies. VASP had its PBE-made files, a cubic box of 11 Å and the stated cutoff. Its error is against PySCF with all electrons, and includes those of its frozen cores, its overlapping spheres, its cutoff and its box, and that of PySCF's basis. The box's reached 3.5% in tests with Cs, at 3 eV. VASP's error is given as a percentage only where the all-electron repulsion is over 3 eV. A null is a run that didn't converge or finish, as VASP's may not where its spheres overlap far.", "values": [{"distance_Å": 0.6, "all_electrons_eV": 230.3, "VASP_eV": {"Li and I at 400 eV": 74.63, "Li_sv and I at 500 eV": 42.62, "Li_AE_GW and I_sv_GW at 900 eV": 258.8}, "error_in_%": {"Li and I at 400 eV": -67.6, "Li_sv and I at 500 eV": -81.5, "Li_AE_GW and I_sv_GW at 900 eV": 12.4}}, {"distance_Å": 0.7, "all_electrons_eV": 141.0, "VASP_eV": {"Li and I at 400 eV": 57.66, "Li_sv and I at 500 eV": -25.79, "Li_AE_GW and I_sv_GW at 900 eV": 148.4}, "error_in_%": {"Li and I at 400 eV": -59.1, "Li_sv and I at 500 eV": -118.3, "Li_AE_GW and I_sv_GW at 900 eV": 5.2}}, {"distance_Å": 0.8, "all_electrons_eV": 88.8, "VASP_eV": {"Li and I at 400 eV": 46.3, "Li_sv and I at 500 eV": -60.43, "Li_AE_GW and I_sv_GW at 900 eV": 90.81}, "error_in_%": {"Li and I at 400 eV": -47.9, "Li_sv and I at 500 eV": -168.1, "Li_AE_GW and I_sv_GW at 900 eV": 2.3}}, {"distance_Å": 0.9, "all_electrons_eV": 57.98, "VASP_eV": {"Li and I at 400 eV": 38.04, "Li_sv and I at 500 eV": -62.79, "Li_AE_GW and I_sv_GW at 900 eV": 59.28}, "error_in_%": {"Li and I at 400 eV": -34.4, "Li_sv and I at 500 eV": -208.3, "Li_AE_GW and I_sv_GW at 900 eV": 2.2}}, {"distance_Å": 1.0, "all_electrons_eV": 39.23, "VASP_eV": {"Li and I at 400 eV": 31.18, "Li_sv and I at 500 eV": -44.15, "Li_AE_GW and I_sv_GW at 900 eV": 40.19}, "error_in_%": {"Li and I at 400 eV": -20.5, "Li_sv and I at 500 eV": -212.5, "Li_AE_GW and I_sv_GW at 900 eV": 2.5}}, {"distance_Å": 1.1, "all_electrons_eV": 27.15, "VASP_eV": {"Li and I at 400 eV": 24.65, "Li_sv and I at 500 eV": -20.63, "Li_AE_GW and I_sv_GW at 900 eV": 27.7}, "error_in_%": {"Li and I at 400 eV": -9.2, "Li_sv and I at 500 eV": -176.0, "Li_AE_GW and I_sv_GW at 900 eV": 2.0}}, {"distance_Å": 1.2, "all_electrons_eV": 18.78, "VASP_eV": {"Li and I at 400 eV": 18.31, "Li_sv and I at 500 eV": -3.737, "Li_AE_GW and I_sv_GW at 900 eV": 19.03}, "error_in_%": {"Li and I at 400 eV": -2.5, "Li_sv and I at 500 eV": -119.9, "Li_AE_GW and I_sv_GW at 900 eV": 1.3}}, {"distance_Å": 1.3, "all_electrons_eV": 12.65, "VASP_eV": {"Li and I at 400 eV": 12.68, "Li_sv and I at 500 eV": 3.986, "Li_AE_GW and I_sv_GW at 900 eV": 12.75}, "error_in_%": {"Li and I at 400 eV": 0.3, "Li_sv and I at 500 eV": -68.5, "Li_AE_GW and I_sv_GW at 900 eV": 0.8}}, {"distance_Å": 1.4, "all_electrons_eV": 8.043, "VASP_eV": {"Li and I at 400 eV": 8.141, "Li_sv and I at 500 eV": 5.546, "Li_AE_GW and I_sv_GW at 900 eV": 8.08}, "error_in_%": {"Li and I at 400 eV": 1.2, "Li_sv and I at 500 eV": -31.0, "Li_AE_GW and I_sv_GW at 900 eV": 0.5}}, {"distance_Å": 1.5, "all_electrons_eV": 4.601, "VASP_eV": {"Li and I at 400 eV": 4.68, "Li_sv and I at 500 eV": 3.996, "Li_AE_GW and I_sv_GW at 900 eV": 4.621}, "error_in_%": {"Li and I at 400 eV": 1.7, "Li_sv and I at 500 eV": -13.1, "Li_AE_GW and I_sv_GW at 900 eV": 0.4}}, {"distance_Å": 1.6, "all_electrons_eV": 2.062, "VASP_eV": {"Li and I at 400 eV": 2.124, "Li_sv and I at 500 eV": 2.011, "Li_AE_GW and I_sv_GW at 900 eV": 2.075}}, {"distance_Å": 1.8, "all_electrons_eV": -1.089, "VASP_eV": {"Li and I at 400 eV": -1.04, "Li_sv and I at 500 eV": -1.013, "Li_AE_GW and I_sv_GW at 900 eV": -1.077}}]}, "notes_on_the_results": {"doubts": ["At 0.125 Å a coupled-cluster amplitude is over 0.25, so one determinant describes the pair poorly, and MP2 and CCSD(T) are less sure there."]}, "run_times": ["a free atom's levels in PySCF, in r²SCAN and then Hartree–Fock, to choose its frozen core, 2 runs (1 atoms): 3 to 10 s each on 16 vCPUs (AMD EPYC).", "all-electron runs of a free atom in PySCF: a search of its configurations in r²SCAN, and then LDA, PBE0, ωB97M-V, Hartree–Fock, MP2 and CCSD(T), 2 runs (1 atoms): 7 to 36 s each on 16 vCPUs (AMD EPYC, Intel Xeon).", "all-electron runs of the pair at each distance in PySCF: a search of its configurations in r²SCAN, and then LDA, PBE0, ωB97M-V, Hartree–Fock, MP2 and CCSD(T) (2 atoms): 1,265 s on 32 vCPUs (AMD EPYC).", "a search of the pair's configurations, in all-electron Hartree–Fock in PySCF (2 atoms): 126 s on 16 vCPUs (AMD EPYC).", "all-electron r²SCAN single points without spin in PySCF, of the pair and its atoms (2 atoms): 46 s on 16 vCPUs (AMD EPYC)."]}